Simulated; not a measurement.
{"formula": "NiSe2", "space_group": "Pa-3", "property": "relaxed structure and ground state", "method": {"name": "rev-vdW-DF2", "program": "VASP 6.6.1", "in_general": "The crystal is relaxed with density functional theory in VASP, a plane-wave PAW code, using rev-vdW-DF2, a nonlocal van der Waals functional, with spin. DFT starts from a learned potential's guess (PET-MAD or PET-OMat) where that lies near the starting structure, and from the starting structure too where the guess goes far. A few collinear magnetic orders are tried wherever a moment survives, and the relaxation keeps the starting symmetry unless such an order lowers it. All this is at 0 K, for perfectly ordered crystals, without zero-point energy, spin–orbit coupling or a Hubbard U. VASP gives the energies, forces and stresses, and our own optimiser moves the atoms and the cell, with the stress corrected for the finite cutoff."}, "structure": {"cell": {"a": 5.908}, "sites": [["Ni", "4a", 0, 0, 0], ["Se", "8c", 0.3742, 0.3742, 0.3742]], "relaxed_in": "rev-vdW-DF2", "starting_structure": "a measured one from the Crystallography Open Database", "before_relaxation": {"space_group": "Pa-3", "cell": {"a": 5.961}, "sites": [["Ni", "4a", 0, 0, 0], ["Se", "8c", 0.38, 0.38, 0.38]]}}, "values": {"volume_Å3_per_atom": 17.18, "density_g_per_cm3": 6.98, "formation_energy_eV_per_atom": -0.278, "band_gap_eV": 0.0, "magnetic_order": "none"}, "measured": ["Measured at an unlisted temperature: a = 5.961 Å (Adachi et al., Journal of the Physical Society of Japan 26, 631, 1969; COD 1537617). The relaxed volume is 2.6% smaller. In the measured cell, the relaxed fractional coordinates put every atom within 0.06 Å of its measured place. One Se atom's nearest Se in the measured crystal lies at 2.48 Å, and in the relaxed one those two lie 2.57 Å apart. Either the calculation or the measurement may be at fault, since published coordinates are often much less sure than the cell."], "notes_on_the_results": {"notes": ["Relaxed NiSe₂: space group Pa-3, 12 atoms in the primitive cell, 17.18 Å³ per atom, 6.98 g/cm³", "Neighbours: Ni has 6 Se at 2.45 Å [NiSe₆ octahedron, angles 85 to 95°]. Se has 3 Ni at 2.45 Å and 1 Se at 2.57 Å.", "Formation energy: −0.278 eV per atom, from ferromagnetic fcc Ni (space group Fm-3m) and trigonal Se (space group P3_121).", "Magnetism: no moments. No lower state came from starting with parallel or opposed spins.", "Band gap (rev-vdW-DF2): none, so it is a metal. The density of states at the Fermi level, averaged over about 0.1 eV, is 0.54 per eV per atom."]}, "run_times": {"this_calculation": ["VASP, rev-vdW-DF2 single point, 8 runs (12 atoms): from 35 s (128 k-points, light settings) to 2.5 min (108 k-points, spin-polarised, light settings) on 16 vCPUs, summing to 9.4 min.", "VASP, rev-vdW-DF2 single point, 3 runs (24 atoms, spin-polarised, light settings): from 5.9 min (4×4×4 k-mesh) to 8.0 min (64 k-points) on 32 vCPUs, summing to 21 min.", "The learned potential PET-OMat, finite-difference Hessian to precondition DFT's relaxation (12 atoms): 10 s on 4 vCPUs (AMD EPYC).", "VASP, rev-vdW-DF2 relaxation (12 atoms, 5×5×5 k-mesh, 4 steps): 2.7 min on 16 vCPUs (AMD EPYC).", "VASP, rev-vdW-DF2 single point with band energies (12 atoms, 250 k-points, bands at 65 k-points): 1.8 min on 16 vCPUs (AMD EPYC).", "Together these used 15 vCPU-hours."]}}